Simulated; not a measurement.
{"formula": "SnNb6S8", "space_group": "P-3", "property": "orbital make-up of the electronic states", "method": {"name": "r²SCAN, with Löwdin's projections of the states", "program": "our DFT code", "known_error": "In our tests on 61 crystals, our DFT code and VASP agreed within 0.05 eV on a centre and 1 point on a share nine times in ten, but another choice of orbitals often changes a share by 10 to 60% of itself, and typically moves a centre by 0.1 eV, or by 0.3 for an early metal's d and 0.7 for a metal's p."}, "notes": ["Our DFT code projects the states on free atoms' orbitals, made orthogonal by Löwdin's method, and our own script averages over energy, so counts and shares are approximate.", "A shell's centre is the mean energy of the middle 80% of its filled states, over all its element's atoms, and its marks are the means around their 10% and 90% points. Its count includes its share of the bonds, so a formally empty shell has one too.", "Energies are from the Fermi level, and states are counted down to −17 eV. A shell may have gaps between its marks, so its centre is a mean and needn't be a level. Weight in a distant band can pull a mark far out, and the centre too.", "Densities of states are of both spins, and are converged to about 5%, except beside narrow peaks and in dips. Those at the Fermi level are averaged over about 0.1 eV, so beside a steep edge they take in its tail.", "The rest of the states lies in shells that aren't named, such as most elements' outer s, or in no orbital, as between the atoms. Most metals' empty p shells aren't projected on, so their neighbours' counts and shares take in part of that weight.", "These states are calculated without spin–orbit coupling, which would split Sn 5p."], "values": {"filled_shells": {"Sn 5s": {"electrons_per_atom": 1.9, "centre_eV": -7.04, "lower_mark_eV": -8.8, "upper_mark_eV": -3.5}, "Sn 5p": {"electrons_per_atom": 1.8, "centre_eV": null, "lower_mark_eV": null, "upper_mark_eV": -0.5}, "Nb 4d": {"electrons_per_atom": 4.2, "centre_eV": -3.16, "lower_mark_eV": null, "upper_mark_eV": -0.6}, "S 3p": {"electrons_per_atom": 4.5, "centre_eV": -4.75, "lower_mark_eV": -6.7, "upper_mark_eV": -2.8}}, "states_at_the_fermi_level_per_eV_per_atom": 0.14, "mean_states_per_eV_per_atom_in_ranges_from_the_fermi_level": {"−1.5 to 0 eV": 0.45, "−0.3 to 0 eV": 0.21, "0 to 0.3 eV": 0.11, "0 to 1.5 eV": 0.45}, "shares_at_the_fermi_level_percent": {"Nb 4d": 73, "S 3p": 15, "Sn 5p": 7, "the rest": 5}, "states_at_the_fermi_level_per_eV_per_atom_of_its_element": {"Sn 5s": 0.009, "Sn 5p": 0.15, "Nb 4d": 0.26, "S 3p": 0.039}}, "structure": {"cell": {"a": 9.639, "c": 3.384}, "sites": [["Sn", "1a", 0, 0, 0], ["Nb", "6g", 0.1103, 0.4866, 0.249], ["S", "2d", "1/3", "2/3", 0.7494], ["S", "6g", 0.0562, 0.7146, 0.2509]], "relaxed_in": "r²SCAN", "starting_structure": "a calculated one from the Materials Project"}, "ground_state": {"method": "r²SCAN", "program": "our DFT code", "energy_above_hull_meV_per_atom": 50, "magnetic_order": "none"}, "notes_on_the_results": {"notes": ["Part of Sn 5p lies far down, among the s bands, which pull its lower mark down to −10.0 eV, and can pull its centre too, which comes out at −3.55 eV, so neither is given as a value.", "Part of Nb 4d lies far down, among the s bands, which pull its lower mark down to −8.9 eV, so that isn't given as a value.", "Within 1.5 eV of the Fermi level the density of states, per eV and atom and averaged over about 0.1 eV, is highest (0.86) at +1.15 eV. Within 1.5 eV of the Fermi level it is lowest (0.11) at +0.10 eV."]}, "run_times": {"this_property": ["Our DFT code, r²SCAN single point with density of states (15 atoms, 275 k-points, 1,216-point k-mesh for the density of states): 32 s on 16 vCPUs (AMD EPYC)."]}}